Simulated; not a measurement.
{"formula": "KCu2Mg2V3O12", "space_group": "C2/c", "property": "band gap and magnetic moments under pressure", "method": {"name": "r²SCAN, from cells of slightly less and more volume with the shape and atoms relaxed, at 0 K", "program": "dft", "known_error": "In our tests of r²SCAN on nine mostly stiff crystals without moments, the gap's dE/d ln V was on average 1.0 eV from the measured one and its dE/dP 7 meV per GPa, though a soft crystal's error per GPa can be many times that, and those tests say nothing of a magnet's slopes."}, "notes": ["The remaining notes are on the crystal's structure and ground state.", "r²SCAN can choose the wrong magnetic order, or give one to a crystal that really has none."], "caution": "Some of these results are doubtful; see the notes after them.", "structure": {"cell": {"a": 12.076, "b": 12.589, "c": 6.974, "beta": 112.55}, "sites": [["K", "4e", 0, 0.0073, 0.25], ["Cu", "4e", 0, 0.4949, 0.25], ["Cu", "4e", 0, 0.7327, 0.25], ["Mg", "8f", 0.213, 0.16, 0.622], ["V", "4e", 0, 0.2849, 0.25], ["V", "8f", 0.2344, 0.1206, 0.1184], ["O", "8f", 0.0378, 0.2088, 0.4666], ["O", "8f", 0.1092, 0.3798, 0.2675], ["O", "8f", 0.1114, 0.3894, 0.8265], ["O", "8f", 0.1541, 0.1753, 0.8748], ["O", "8f", 0.1798, 0.0017, 0.6115], ["O", "8f", 0.2172, 0.1869, 0.3191]], "relaxed_in": "r²SCAN", "starting_structure": "a measured one from the Crystallography Open Database"}, "values": {"gap_slope_with_pressure_meV_per_GPa": -27.3, "gap_slope_with_log_volume_eV": 2.63, "least_direct_gap_slope_with_log_volume_eV": 2.58, "log_moment_slope_with_log_volume": 0.05, "hydrostatic_bulk_modulus_GPa": 96.2}, "ground_state": {"method": "r²SCAN", "program": "dft", "energy_above_hull_meV_per_atom": 17, "band_gap_eV": 1.02, "magnetic_order": "antiferromagnetic"}, "notes_on_the_results": {"notes": ["With 2% less and more volume (steps of 0.02 in ln V), and the shape and atoms relaxed, in the same magnetic order, the pressure changes by +2.05 and −1.80 GPa, which is a bulk modulus of 96.2 GPa. Each 1% of volume changes a by 0.34%, b by 0.26% and c by 0.55%, and the angles too.", "The r²SCAN gap changes by −50 meV when squeezed and by +55 meV when stretched, so dE/d ln V is 2.63 eV and dE/dP is −27.3 meV per GPa.", "The least direct gap changes by −49 meV when squeezed and by +54 meV when stretched, so its dE/d ln V is 2.58 eV and its dE/dP is −26.8 meV per GPa.", "The integral of the spin density's size, which is 0.10 μB per atom, changes by −0.11% when squeezed and by +0.10% when stretched, so d ln m/d ln V is 0.05.", "Its elastic constants didn't settle whether the structure is mechanically stable, and these results are for it with its symmetry kept.", "The remaining notes are on the crystal's structure and ground state.", "Without a U, the gap in r²SCAN of a compound with moments on an open d shell can be several times too narrow."]}, "run_times": {"this_property": ["r²SCAN relaxation in a fixed cell, 7 runs (40 atoms, 72 k-points, spin-polarised): from 1.7 min to 7.2 min (both of those: 5 steps) on 16 vCPUs, summing to 26 min.", "r²SCAN single point with band energies, 3 runs (40 atoms, 72 k-points, spin-polarised): from 2.5 min (bands at 42 k-points) to 3.6 min (bands at 52 k-points) on 16 vCPUs (Intel Xeon), summing to 9.2 min.", "Together these used 9.4 vCPU-hours."]}}